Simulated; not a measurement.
{"formula": "Ag2Mn2TaS6", "space_group": "C2/m", "property": "magnetic ground state among collinear orders", "method": {"name": "r²SCAN", "program": "dft", "known_error": "On metals of V to Ni other than oxides and halides in our tests, it told rightly whether a magnet has a net moment or is an antiferromagnet in 82 of 96, made strong magnets' net moments 14% too large on average, and gave moments to 13 of 22 that have no magnetic order. Its competing phases and elements may have used any of our builds. Put on one zero, their energies agreed within 0.13 meV per atom in nine of ten, but about one magnetic run in fifty ended in another state."}, "notes": ["The moments are spins alone, and a site's is that within a sphere whose radius is about 0.4 of its atom's shortest bond.", "The values with spin–orbit coupling rest on a further run, with no atom moved and the spins started along c. All the others leave it out.", "Plain r²SCAN's moments in the antiferromagnetic metals that we tested were about right where the measured ones are large, but 1 to 2 μB too high where those are about 2 μB or less. Plain r²SCAN also gives moments, small or large, to many metals that have no magnetic order.", "Without a U, r²SCAN can turn an insulating sulfide or selenide with moments into a metal, as r²SCAN did GaV₄S₈ in our tests, though most such metals had no gap in HSE06 either."], "caution": "Some of these results are doubtful; see the notes after them.", "structure": {"cell": {"a": 6.096, "b": 10.922, "c": 6.33, "beta": 89.91}, "sites": [["Ag", "4g", 0, 0.3354, 0], ["Mn", "4h", 0, 0.3336, 0.5], ["Ta", "2c", 0, 0, 0.5], ["S", "4i", 0.3195, 0, 0.7256], ["S", "8j", 0.1692, 0.1616, 0.2811]], "relaxed_in": "r²SCAN", "starting_structure": "a calculated one from the Alexandria database"}, "values": {"magnetic_order": "antiferromagnetic", "kind_of_order_is_decided_in_this_method": true, "net_moment_μB_per_formula_unit": 0.0, "site_moments_μB": {"Mn": [3.97, -3.97]}, "with_spin_orbit": {"sizes_of_spin_moments_μB": {"Mn": 3.97}}, "without_it_on_the_same_k_points": {"sizes_of_spin_moments_μB": {"Mn": 3.97}}, "list_of_orders": [{"order": "the ground state's order (spins opposed in all of the Mn–Mn pairs at 3.55 Å, none at 3.63 Å and all at 6.33 Å)", "energy_meV_per_magnetic_atom": -25}, {"order": "spins opposed in all of the Mn–Mn pairs at 3.55 Å, none at 3.63 Å and none at 6.33 Å", "energy_meV_per_magnetic_atom": -23}, {"order": "parallel spins", "energy_meV_per_magnetic_atom": 0}, {"order": "spins opposed in none of the Mn–Mn pairs at 3.55 Å, none at 3.63 Å and all at 6.33 Å", "energy_meV_per_magnetic_atom": 5.2}]}, "ground_state": {"method": "r²SCAN", "program": "dft", "energy_above_hull_meV_per_atom": 61}, "notes_on_the_results": {"notes": ["By their coarse meshes of k-points, the list's energies can be several meV off.", "The crystal's relaxation moved far from the starting structure.", "Spins are opposed in all of the Mn–Mn pairs at 3.55 Å and in none at 3.63 Å.", "This is the lowest state found from 30 collinear starts. The list's distances and energies, per Mn, are from rougher runs with fewer k-points, on one structure close to the final one. With the two compared states relaxed and with the full k-points, this state lies 21 meV per Mn below parallel spins. The list leaves out further states, from +21 up."]}}